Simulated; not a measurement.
{"formula": "Sc2Se3", "space_group": "C2/m", "property": "point defect", "of": {"defect": "As on Se's site", "site": ["Se", "8j", 0.2487, 0.3362, 0.7553]}, "method": {"name": "HSE06 supercell at one k-point, with the atoms held where r²SCAN left them after a search in PBEsol, and corrected for its size", "program": "VASP 6.6.1, with our DFT code for the band gap and the permittivities, and pydefect 0.10.1 for the correction", "known_error": "Only two deep acceptors' levels were checked, which were 0.06 and 0.13 eV deeper than measured; it binds localised holes less deeply than our study in r²SCAN, by up to 2 eV in the widest gaps."}, "notes": ["VASP then ran HSE06 on six of the defect's structures and on the perfect cell, with the atoms held. Those are the states that were stable in r²SCAN or might become so, and the hybrid hasn't tested any other charge. The valence-band top is the perfect cell's highest level, moved by r²SCAN's step from its k-point to the true top, and the gap of 1.4 eV is HSE06's by our DFT code.", "Only the nearest neighbours are listed, so longer bonds may be left out."], "caution": "Some of these results are doubtful; see the notes after them.", "values": {"host_band_gap_eV": 1.4, "stable_charges": [3, 2, 0, -1], "further_charges_may_be_stable": true, "transition_levels": [{"charges": "+3/+2", "above_valence_band_eV": 0.11, "below_conduction_band_eV": 1.29}, {"charges": "+2/0", "above_valence_band_eV": 0.15, "below_conduction_band_eV": 1.25}, {"charges": "0/-1", "above_valence_band_eV": 0.43, "below_conduction_band_eV": 0.97}]}, "structure": {"cell": {"a": 6.67, "b": 11.542, "c": 6.666, "beta": 109.55}, "sites": [["Sc", "2a", 0, 0, 0], ["Sc", "2d", 0, 0.5, 0.5], ["Sc", "4g", 0, 0.3339, 0], ["Se", "4i", 0.2565, 0, 0.7514], ["Se", "8j", 0.2487, 0.3362, 0.7553]], "relaxed_in": "r²SCAN", "starting_structure": "a calculated one from the Alexandria database"}, "ground_state": {"method": "r²SCAN", "program": "our DFT code", "energy_above_hull_meV_per_atom": 0, "magnetic_order": "none"}, "notes_on_the_results": {"notes": ["Charges from +3 to −1 were calculated, in a supercell of 50 atoms whose images lie 10.9 Å apart. There, at one mean-value k-point, away from Γ, VASP relaxed 20 defect structures with PBEsol, and then, with r²SCAN, the best at each charge that the defect held. A relaxation stops, often at its first step in the second functional, once it is predicted to gain under 4 meV more in the first or 8 meV in the second, and that gain is counted. One that runs out of steps may have up to 50 meV left. The size correction (after Kumagai and Oba) uses a static permittivity of 22 to 24 by axis. Of two sites it is on the one that is lowest at a charge of −1, by 0.06 eV in PBEsol. Its other charges were started only there, and on another site its levels may differ.", "As the Fermi level rises through the gap, the defect's charge goes from +3 to +2, then 0, then −1. (+3/+2) lies 0.11 eV above the valence-band top and 1.29 eV below the conduction-band bottom. (+2/0) lies 0.15 eV above the valence-band top and 1.25 eV below the conduction-band bottom. It takes more than one electron at once, but there the charge +1 lies 0.03 eV higher, so near that a negative U isn't shown. (0/−1) lies 0.43 eV above the valence-band top and 0.97 eV below the conduction-band bottom.", "Counting from the valence-band top, the study from r²SCAN's energies, in the same gap, has (+1/0) unsettled at 0.10 eV; (0/−1) at 0.37 eV. That study's energy at a charge of 0 isn't plain r²SCAN's, whose self-interaction tends to spread a carrier. The trapped hole's energy is taken from its orbital, as calculated in the same structure without that carrier.", "At a charge of −1, it has 4 Sc at 2.61 to 2.65 Å, where Se had 4 Sc at 2.69 to 2.74 Å. At a charge of 0, with one unpaired electron and 52% of the atoms' spin on one As, it has 4 Sc at 2.69 to 2.74 Å, where Se had 4 Sc at 2.69 to 2.74 Å. At a charge of +2, with one unpaired electron and 55% of the atoms' spin on one As, it has 1 Se at 2.50 Å and 3 Sc at 2.66 to 3.04 Å, where Se had 4 Sc at 2.69 to 2.74 Å (of which 1 Sc is now 3.55 Å away), and lies 0.8 Å off the site. At a charge of +3, it has 2 Se at 2.45 Å and 2 Sc at 2.58 to 2.80 Å, where Se had 4 Sc at 2.69 to 2.74 Å (of which 2 Sc are now 3.80 to 3.93 Å away), and lies 1.5 Å off the site, and one Sc atom has moved 0.9 Å away from the defect's site.", "With self-interaction taken out, the study in r²SCAN traps a hole 0.37 eV from the valence-band top, at a charge of 0. Methods can differ by half an eV or more on such a carrier, even on one structure.", "That near the valence-band top, and at so high a charge, (+3/+2) and (+2/0) may not lie in the gap at all, given the error of the correction for the cell's size.", "Another form of this crystal is 2 meV per atom lower, so this one may be unstable to a distortion that this supercell can't hold.", "The remaining notes are on the crystal's structure and ground state.", "At its size, the gap in r²SCAN is typically 20 to 40% too narrow, by our tests, and can be under half the real one."]}, "run_times": {"this_property": ["Our DFT code, r²SCAN single point (10 atoms, 36 k-points): 6 s on 4 vCPUs (AMD EPYC).", "Our DFT code, HSE06 single point (10 atoms, 4×4×4 k-mesh): 45 s on 16 vCPUs (AMD EPYC).", "Our DFT code, r²SCAN single point with band energies (10 atoms, 84 k-points, bands at 4 k-points): 13 s on 4 vCPUs (AMD EPYC).", "Our DFT code, r²SCAN DFPT Γ-point phonons, permittivity and Born charges with their ground state (10 atoms, 4×4×4 k-mesh, 6×6×6 k-mesh for the density and further k-points of its own for the field's response): 92 s on 16 vCPUs (AMD EPYC).", "pydefect, finite-size charge corrections, 35 runs: 2 to 4 s each on 4 vCPUs, summing to 91 s.", "Its runs, timed or not, include those on the perfect crystal, and the semilocal search for the defect's structures."]}}